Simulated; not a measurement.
{"formula": "C12H9AuCl3N3", "space_group": "P-1", "property": "effective masses", "method": {"name": "r²SCAN+rVV10 without spin–orbit coupling or phonons, as the bare bands' conductivity masses, averaged over each edge's carriers at 300 K", "program": "The DFT code and BoltzTraP2 26.3.1"}, "notes": ["A carrier's mass is the harmonic mean over directions.", "The distance to the next band is the least at one k-point, among the states within 0.1 eV of the edge.", "A density-of-states mass gives the effective density of states at 300 K, and can lie under the conductivity mass where a band isn't parabolic.", "Spin–orbit coupling on its heavy atoms can change the masses markedly.", "Values are capped at 50 mₑ. A heavier mass is only rough, and the interpolation's noise can make it far too light.", "Coordinates of k are in the reciprocal axes of the conventional cell."], "caution": "Some of these results are doubtful; see the notes after them.", "structure": {"cell": {"a": 7.762, "b": 9.791, "c": 9.793, "alpha": 112.44, "beta": 96.3, "gamma": 99.56}, "sites": [["Au", "2i", 0.1956, 0.1913, 0.1516], ["C", "2i", 0.0865, 0.7595, 0.3852], ["C", "2i", 0.1191, 0.7086, 0.4975], ["C", "2i", 0.1228, 0.6813, 0.2436], ["C", "2i", 0.1857, 0.5788, 0.4635], ["C", "2i", 0.1887, 0.5531, 0.2233], ["C", "2i", 0.2428, 0.3198, 0.0377], ["C", "2i", 0.2729, 0.5213, 0.9765], ["C", "2i", 0.3148, 0.4052, 0.8621], ["C", "2i", 0.3275, 0.1436, 0.8135], ["C", "2i", 0.3732, 0.3886, 0.7264], ["C", "2i", 0.3831, 0.1298, 0.6835], ["C", "2i", 0.4066, 0.2532, 0.6388], ["N", "2i", 0.2205, 0.5019, 0.3285], ["N", "2i", 0.2304, 0.4661, 0.0817], ["N", "2i", 0.2938, 0.2808, 0.903], ["H", "2i", 0.0322, 0.8591, 0.407], ["H", "2i", 0.0923, 0.7674, 0.6087], ["H", "2i", 0.1004, 0.7203, 0.1547], ["H", "2i", 0.2122, 0.5343, 0.5474], ["H", "2i", 0.2739, 0.6361, 0.991], ["H", "2i", 0.3076, 0.0553, 0.8547], ["H", "2i", 0.3958, 0.4863, 0.6987], ["H", "2i", 0.4109, 0.0225, 0.6148], ["H", "2i", 0.4515, 0.2384, 0.5342], ["Cl", "2i", 0.104, 0.8111, 0.8959], ["Cl", "2i", 0.1419, 0.0496, 0.2929], ["Cl", "2i", 0.5046, 0.8053, 0.8101]], "relaxed_in": "r²SCAN+rVV10", "starting_structure": "a measured one from the Crystallography Open Database"}, "values": {"electron_mass_mₑ": 1.3, "electron_masses_by_direction_mₑ": {"along a": 0.45, "at 17° from c": 34, "at 16° from the normal to the ac plane": "over 50"}, "electron_density_of_states_mass_mₑ": 4.3, "effective_density_of_conduction_states_at_300_K_per_cm3": 2.3e+20, "conduction_bottom_at": "zone-boundary point k = (0, 0, 0.5)", "distance_to_the_next_conduction_band_eV": 0.03, "hole_mass_mₑ": 10, "hole_masses_by_direction_mₑ": {"at 4° from [11−1]": 6.1, "at 8° from [111]": 9.3, "at 13° from [1−10]": "over 50"}, "hole_density_of_states_mass_mₑ": 8.1, "effective_density_of_valence_states_at_300_K_per_cm3": 5.8e+20, "valence_top_at": "zone-boundary point k = (0.5, −0.5, 0.5)", "distance_to_the_next_valence_band_eV": 0.01}, "ground_state": {"method": "r²SCAN+rVV10", "program": "dft", "energy_above_hull_meV_per_atom": 302, "magnetic_order": "none"}, "notes_on_the_results": {"notes": ["Electrons, whose edge lies at the zone-boundary point k = (0, 0, 0.5): 0.45 mₑ along a, 34.0 at 17° from c and 300 at 16° from the normal to the ac plane, with a harmonic mean of 1.33. Their density-of-states mass, with all bands and valleys, is 4.32 mₑ. At the edge's own wavevector, the next band lies 0.08 eV higher. Among the states within 0.1 eV of the edge, that vertical distance falls to about 0.03 eV.", "Holes, whose edge lies at the zone-boundary point k = (0.5, −0.5, 0.5): 6.06 mₑ at 4° from [11−1], 9.32 at 8° from [111] and 62 at 13° from [1−10], with a harmonic mean of 10.4. Their density-of-states mass, with all bands and valleys, is 8.08 mₑ. At the edge's own wavevector, the next band lies 0.14 eV lower. Among the states within 0.1 eV of the edge, that vertical distance falls to about 0.01 eV.", "The remaining notes are on the crystal's structure and ground state.", "Its volume ends 5% smaller than in the measured structure from which it began. The calculation leaves out thermal and zero-point expansion.", "In our tests on crystals of molecules, so narrow a gap in r²SCAN+rVV10 was typically 25 to 40% narrower than HSE06's."], "on_the_method": {"known_error": "We have no test on crystals of molecules or on bands as narrow as its holes', whose masses depend strongly on the functional, and whose real carriers often hop as small polarons."}}, "run_times": {"this_property": ["r²SCAN+rVV10 single point with band energies, 6 runs (56 atoms, 18 k-points): from 17 s (bands at 1 k-point) to 85 s (bands at 320 k-points) on 16 vCPUs (Intel Xeon), summing to 5.4 min.", "BoltzTraP2, band interpolation and Boltzmann transport (56 atoms, 4 bands, 581 irreducible k-points): 4 s on 4 vCPUs (Intel Xeon).", "Together these used 87 vCPU-minutes."]}}